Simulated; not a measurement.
{"formula": "LaPr2SmO4Se3", "space_group": "Amm2", "property": "refractive index and optical absorption", "method": {"name": "r²SCAN by independent particles, moved to HSE06's gap, without excitons, local fields, phonons or spin–orbit coupling", "program": "our DFT code", "known_error": "We have no test with 4f electrons held in the core, and in our tests on 54 other crystals with direct gaps over 1.2 eV, it missed the refractive index measured below the gap by 3% on average."}, "notes": ["The onsets share the error of HSE06's gap. In our tests on six semiconductors with 4f electrons in the core, HSE06's gap was narrower than the measured one, mostly an edge of absorption, by 0.35 eV on average and by up to 0.6.", "Coordinates of k are in the reciprocal axes of the conventional cell.", "The remaining notes are on the crystal's structure and ground state.", "Pr and Sm are calculated as trivalent, with their 4f electrons held in the core, so those moments and levels are left out. Their PAW files are pslibrary's, regenerated with an added f projector that was set by agreement with VASP.", "Pr's filled 4f level can really lie above the anions' bands, and narrow the gap greatly. Sm's empty 4f level may really lie below the conduction band, and narrow the gap.", "The gap in r²SCAN is typically 20 to 30% too narrow, by our tests."], "structure": {"cell": {"a": 8.487, "b": 4.038, "c": 13.077}, "sites": [["La", "2a", 0, 0, 0], ["Pr", "4c", 0.2385, 0, 0.3142], ["Sm", "2b", 0.5, 0, 0.9785], ["O", "2a", 0, 0, 0.4122], ["O", "2b", 0.5, 0, 0.386], ["O", "4c", 0.2488, 0, 0.9108], ["Se", "2a", 0, 0, 0.6915], ["Se", "4c", 0.3541, 0, 0.6392]], "relaxed_in": "r²SCAN", "starting_structure": "a calculated one from the Open Quantum Materials Database"}, "values": {"refractive_index_at_long_wavelengths": 2.59, "electronic_permittivity": 6.71, "refractive_index_at_589_nm": 3.02, "refractive_index_at_589_nm_by_polarisation": {"along a": 4.03, "along b": 2.4, "along c": 2.3}, "birefringence_at_long_wavelengths": 0.919, "birefringence_at_589_nm": 1.729, "abbe_number": null, "onset_of_direct_absorption_at_1_per_μm_eV": 2.47, "onset_above_band_gap_eV": 0.18, "onset_of_direct_absorption_at_10_per_μm_eV": 2.56, "direct_absorption_at_589_nm_per_μm": 0, "efficiency_of_an_ideal_solar_cell_0.5_μm_thick_by_direct_absorption_percent": 12.3}, "ground_state": {"method": "r²SCAN", "program": "our DFT code", "energy_above_hull_meV_per_atom": 0, "magnetic_order_without_4f_moments": "none"}, "notes_on_the_results": {"notes": ["Every transition is moved up by 0.52 eV, which makes the least direct gap 2.29 eV, as in HSE06. That is also its band gap.", "The transition across r²SCAN's least direct gap, at the zone-boundary point k = (0.5, 0, 0), is weak: its Kane energy 2|p|²/m is 0.04 eV, as a mean over polarisations (0.00 along a, 0.13 along b and 0.00 along c). The first transition at that point whose mean Kane energy is 1 eV or more lies 0.19 eV higher.", "Some polarisation reaches 1 per μm at 2.46 eV, and at 3.60 eV all of them do, a spread of 1.14 eV. By axis, it is first reached at 2.46 eV along a, 3.60 eV along b and 3.51 eV along c.", "Up to 9 eV, the mean ε₂, smoothed by 0.1 eV, has peaks of 13 at 2.8 eV and 7.6 at 7.2 eV.", "The mean index rises by 1.0651 from 656 to 486 nm, for an Abbe number of 1.9, which doesn't count, since the crystal absorbs at or near those wavelengths.", "Sunlight (AM1.5G) offers 9.1 mA/cm² above the band gap of 2.29 eV, of which a film 500 nm thick on a mirror, with no reflection at its front, absorbs 6.8. With only the radiative loss of a perfect absorber with that gap, a film's efficiency would be 12.3%.", "Local fields, which are strong in a molecule or a molecular ion, would lower the index most along its bonds, and can halve the birefringence. The 4f electrons of Pr and Sm are held in the core, so every transition from or to them is missing, and the real crystal can absorb light below these onsets. r²SCAN misplaces the f levels of La, so the transitions from or to them are unreliable."]}, "run_times": {"this_property": ["Our DFT code, HSE06 single point with band energies (11 atoms, 48 k-points, bands at 1 k-point): 71 s on 16 vCPUs (Intel Xeon).", "Our DFT code, r²SCAN single point with independent-particle optics (11 atoms, 96 k-points, 129 bands, k·p interpolation between the k-points): 2.2 min on 4 vCPUs (Intel Xeon).", "Our DFT code, r²SCAN single point with independent-particle optics (11 atoms, 96 k-points, 1 k-point for the optics, 46 empty bands): 54 s on 4 vCPUs (Intel Xeon).", "Together these used 31 vCPU-minutes."]}}